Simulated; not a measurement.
{"formula": "TiCuIn", "space_group": "P6_3/mmc", "property": "a calculation that gave no result", "of": {"calculation": "magnetocrystalline anisotropy", "settings": {"functional": "r2SCAN", "self-consistent": false}}, "method": {"name": "magnetocrystalline anisotropy, for the crystal as relaxed in r²SCAN", "program": "dft"}, "notes": ["The remaining notes are on the crystal's structure and ground state.", "r²SCAN can give a metal moments that are too large, or that the real one lacks, and can choose the wrong order."], "caution": "The crystal's structure or ground state is in some doubt; see the notes after the results.", "structure": {"cell": {"a": 4.439, "c": 5.863}, "sites": [["Ti", "2a", 0, 0, 0], ["Cu", "2c", "1/3", "2/3", 0.25], ["In", "2d", "1/3", "2/3", 0.75]], "relaxed_in": "r²SCAN", "starting_structure": "a calculated one from the Alexandria database"}, "ground_state": {"method": "r²SCAN", "program": "dft", "energy_above_hull_meV_per_atom": 58, "magnetic_order": "antiferromagnetic"}, "notes_on_the_results": {"notes": ["The anisotropy is not settled, since the spins' response to spin–orbit coupling comes out unstable. An unstable response may be the method's fault, or the calculated collinear order may be no minimum.", "The remaining notes are on the crystal's structure and ground state.", "Another structure of this formula, one from OQMD in space group Cmcm, lies 15 meV per atom below the crystal."]}, "run_times": {"this_calculation": ["r²SCAN single point with force-theorem magnetic anisotropy, stopped by an error, 3 runs (12 atoms, 250 k-points, spin-polarised): 35 to 70 s each on 16 vCPUs, summing to 2.6 min."]}}